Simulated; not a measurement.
{"formula": "Rh2PdIn3", "space_group": "P-3m1", "property": "Bader charges", "method": {"name": "r²SCAN, with Bader's analysis of the density", "program": "our DFT code", "known_error": "In our tests on over 100 crystals, our DFT code's and VASP's mean charges of an element differed by 0.01 e in the median, and by about 0.3 e at most, in perchlorates, where our DFT code's match a calculation with all the electrons."}, "notes": ["Sites are numbered by element in the order of the structure's list, and are given only where an element's atoms differ by 0.05 e or more.", "A Bader charge is not an oxidation state: in a salt it's usually smaller, and in an alloy it also counts how the atoms share the space.", "Our own script averages the atoms' charges, and gives any maximum of the density on a bond between two like atoms of a non-metal or metalloid to those atoms.", "Electrons between the atoms, as in an electride, count as an atom's unless the density has a maximum there."], "caution": "The crystal's structure or ground state is in some doubt; see the notes after the results.", "values": {"mean_charges_e": {"Rh": -0.72, "Pd": -0.57, "In": 0.67}, "charges_of_unlike_sites_e": {"Rh1": -0.68, "Rh2": -0.76, "Rh3": -0.71}, "mean_basin_volumes_Å3": {"Rh": 18.4, "Pd": 17.8, "In": 15.4}}, "structure": {"cell": {"a": 4.557, "c": 11.195}, "sites": [["Rh", "1a", 0, 0, 0], ["Rh", "1b", 0, 0, 0.5], ["Rh", "2d", "1/3", "2/3", 0.165], ["Pd", "2d", "1/3", "2/3", 0.6697], ["In", "2c", 0, 0, 0.2484], ["In", "2d", "1/3", "2/3", 0.417], ["In", "2d", "1/3", "2/3", 0.9186]], "relaxed_in": "r²SCAN", "starting_structure": "a calculated one from the Alexandria database"}, "ground_state": {"method": "r²SCAN", "program": "our DFT code", "energy_above_hull_meV_per_atom": 24, "magnetic_order": "none"}, "notes_on_the_results": {"notes": ["The remaining notes are on the crystal's structure and ground state.", "Another structure of this formula, one from Alexandria in space group P4/mmm, lies 14 meV per atom below the crystal."]}, "run_times": {"this_property": ["Our DFT code, r²SCAN single point with Bader charges (12 atoms, 605 k-points): 61 s on 4 vCPUs (Intel Xeon)."]}}